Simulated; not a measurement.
{"formula": "AgPt2Se3", "space_group": "P-3m1", "property": "electronic permittivity and Born charges", "method": {"name": "HSE06 perturbation theory, with the ions held, on the structure from r²SCAN", "program": "dft", "known_error": "In our tests of HSE06 on 19 crystals without moments, the electronic permittivity was typically 2% from the measured one, and at worst 35% too low."}, "notes": ["The structure's stability wasn't tested in HSE06.", "The values leave out spin–orbit coupling.", "The remaining notes are on the crystal's structure and ground state.", "r²SCAN puts Cu's and Ag's filled d levels too high, so such a compound's gap is typically 0.6 to 1.1 eV too narrow, and can close."], "caution": "Some of these results are doubtful; see the notes after them.", "structure": {"cell": {"a": 7.42, "c": 5.248}, "sites": [["Ag", "2d", "1/3", "2/3", 0.3497], ["Pt", "1a", 0, 0, 0], ["Pt", "3e", 0.5, 0, 0], ["Se", "6i", 0.1729, 0.8271, 0.7605]], "relaxed_in": "r²SCAN", "starting_structure": "a calculated one, made by putting other elements into a structure from the Materials Project or the Crystallography Open Database and relaxing it with the learned potential PET-OMat"}, "values": {"electronic_permittivity": null, "refractive_index": null, "principal_refractive_indices": null, "birefringence": null, "reflectance_below_the_gap": null, "electronic_polarisability_Å3_per_formula_unit": null, "electronic_permittivity_tensor": null, "born_charges_e": null}, "ground_state": {"method": "r²SCAN", "program": "dft", "energy_above_hull_meV_per_atom": 0, "magnetic_order": "none"}, "notes_on_the_results": {"notes": ["The numbers that follow are only as calculated, and are too unsure to count as results. The response to a field didn't converge with the k-points of our usual mesh, and no finer one was run.", "Electronic permittivity ε∞, with the ions held: 18.96 in the plane of a and b and 10.15 along c, with a mean of 16.02. Well below the gap and above the vibrations, the mean gives a refractive index of 4.002, and the birefringence is 1.168, with the lower index for a field along c.", "Born charges in e, as means over directions: Ag +1.97 (principal values +1.75, +2.08 and +2.08), Pt1 +2.55 (principal values −0.64, +4.14 and +4.14), Pt2 +0.06 (principal values −1.81, +0.41 and +1.58), Se −1.11 (principal values −2.68, −0.68 and +0.03).", "Where the gap without exact exchange is narrow or closed, as it is here, HSE06's electronic permittivity can be far off."]}, "run_times": {"this_property": ["HSE06 single point (12 atoms, 36 k-points): 20 s on 16 vCPUs (AMD EPYC).", "HSE06 DFPT permittivity and Born charges with their ground state (12 atoms, 36 k-points): 6.7 min on 32 vCPUs (AMD EPYC).", "Together these used 3.6 vCPU-hours."]}}